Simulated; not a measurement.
{"formula": "HgZnF6", "space_group": "P-1", "property": "Bader charges", "method": {"name": "r²SCAN, with Bader's analysis of the density", "program": "our DFT code", "known_error": "In our tests on over 100 crystals, our DFT code's and VASP's mean charges of an element differed by 0.01 e in the median, and by about 0.3 e at most, in perchlorates, where our DFT code's match a calculation with all the electrons."}, "notes": ["Sites are numbered by element in the order of the structure's list, and are given only where an element's atoms differ by 0.05 e or more.", "A Bader charge is not an oxidation state: in a salt it's usually smaller, and in an alloy it also counts how the atoms share the space.", "Our own script averages the atoms' charges, and gives any maximum of the density on a bond between two like atoms of a non-metal or metalloid to those atoms.", "Electrons between the atoms, as in an electride, count as an atom's unless the density has a maximum there.", "The values leave out spin–orbit coupling."], "caution": "The crystal's structure or ground state is in some doubt; see the notes after the results.", "values": {"mean_charges_e": {"Hg": 1.84, "Zn": 1.65, "F": -0.58}, "charges_of_unlike_sites_e": {"F1": -0.54, "F2": -0.65, "F3": -0.55}, "mean_basin_volumes_Å3": {"Hg": 14.7, "Zn": 8.0, "F": 15.1}}, "structure": {"cell": {"a": 5.125, "b": 5.195, "c": 5.52, "alpha": 66.36, "beta": 63.72, "gamma": 63.49}, "sites": [["Hg", "1a", 0, 0, 0], ["Zn", "1h", 0.5, 0.5, 0.5], ["F", "2i", 0.117, 0.77, 0.7324], ["F", "2i", 0.2809, 0.5799, 0.2778], ["F", "2i", 0.3619, 0.1403, 0.765]], "relaxed_in": "r²SCAN", "starting_structure": "a calculated one from the Alexandria database"}, "ground_state": {"method": "r²SCAN", "program": "our DFT code", "energy_above_hull_meV_per_atom": 73, "magnetic_order": "none"}, "notes_on_the_results": {"notes": ["The remaining notes are on the crystal's structure and ground state.", "The ground state's bands, in r²SCAN, touch or overlap only slightly, and that functional can close a real gap."]}, "run_times": {"this_property": ["Our DFT code, r²SCAN single point with Bader charges (8 atoms, 810 k-points): 8 s on 16 vCPUs (AMD EPYC)."]}}